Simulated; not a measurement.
{"formula": "K3Ta3O6(BO3)2", "space_group": "P-62m", "property": "effective masses", "method": {"name": "r²SCAN without spin–orbit coupling or phonons, as the bare bands' conductivity masses, averaged over each edge's carriers at 300 K", "program": "The DFT code and BoltzTraP2 26.3.1", "known_error": "We have no test on bands as narrow as its holes', whose masses depend strongly on the functional, and whose real carriers often hop as small polarons, while in our tests the electrons' masses of 12 semiconductors were 8% off HSE06's."}, "notes": ["A carrier's mass is the harmonic mean over directions.", "The distance to the next band is the least at one k-point, among the states within 0.1 eV of the edge.", "Spin–orbit coupling on its heavy atoms can change the masses markedly.", "The remaining notes are on the crystal's structure and ground state.", "In a wide-gap oxide of Ti, V, Nb, Ta, Mo or W, the gap in r²SCAN is typically 0 to 15% below the measured edge of absorption, by our tests."], "structure": {"cell": {"a": 8.804, "c": 3.904}, "sites": [["K", "3f", 0.4045, 0, 0], ["Ta", "3g", 0.7537, 0, 0.5], ["B", "2d", "1/3", "2/3", 0.5], ["O", "3f", 0.7367, 0, 0], ["O", "3g", 0.1802, 0, 0.5], ["O", "6k", 0.1879, 0.6846, 0.5]], "relaxed_in": "r²SCAN", "starting_structure": "a measured one from the Crystallography Open Database"}, "values": {"electron_mass_mₑ": 0.63, "electron_masses_by_direction_mₑ": {"in the ab plane": 0.9, "along c": 0.4}, "electron_density_of_states_mass_mₑ": 0.65, "effective_density_of_conduction_states_at_300_K_per_cm3": 1.3e+19, "conduction_bottom_at": "Γ", "distance_to_the_next_conduction_band_eV": 0.43, "hole_mass_mₑ": 5.2, "hole_masses_by_direction_mₑ": {"in the ab plane": 12, "along c": 2.5}, "hole_density_of_states_mass_mₑ": 12, "effective_density_of_valence_states_at_300_K_per_cm3": 9.9e+20, "valence_top_at": "A", "distance_to_the_next_valence_band_eV": 0.0}, "ground_state": {"method": "r²SCAN", "program": "dft", "energy_above_hull_meV_per_atom": 0, "magnetic_order": "none"}, "notes_on_the_results": {"notes": ["Two bands meet at the valence top."]}, "run_times": {"this_property": ["r²SCAN single point with band energies (20 atoms, 54 k-points, bands at 30 k-points): 26 s on 4 vCPUs (AMD EPYC).", "r²SCAN single point with band energies, 4 runs (20 atoms, 54 k-points): from 15 s (bands at 173 k-points) to 38 s (bands at 320 k-points) on 16 vCPUs (AMD EPYC), summing to 1.7 min.", "BoltzTraP2, band interpolation and Boltzmann transport (20 atoms, 8 bands, 320 irreducible k-points): 6 s on 4 vCPUs (AMD EPYC).", "Together these used 30 vCPU-minutes."]}}